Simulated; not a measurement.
{"material": "TaB on ZnS(110)", "family": "metallic compounds on III–V and II–VI semiconductors", "design": {"semiconductor": "ZnS", "face": "(110)", "contact": "TaB"}, "name": "TaB on ZnS(110)", "semiconductor": "ZnS", "semiconductor_face": "(110)", "contact": "TaB", "contact_structure": "relaxed from COD 2310099", "contact_space_group": "Cmcm", "spin": "none, so any magnetic order is left out", "terminating_element": null, "segregated_element": null, "method": "Periodic cells of alternating semiconductor and contact, each with two interfaces and its own orientation of the contact, which takes the strain. The learned potential PET-MAD chose each cell's endings and arrangement. Our DFT code then relaxed all but the semiconductor's middle in r²SCAN (PAW, 480 eV). A barrier joins r²SCAN's Fermi level to the bulk's HSE06 band edges through the electrostatic potential in that middle, with spin–orbit coupling in the valence edge. It and the interface energy are means of the cell's two interfaces. The interface energy is against the bulk semiconductor and the strained contact, whose strain energy is the learned potential's, at the chemical potentials given, which are in the middle of any range that is left free, and against the pure element for any added atoms. That with no reservoir has each cell at the potentials that favour it least, of those that the two crystals allow. A relaxation has settled once its forces are under 0.12 eV/Å and the next step promises under 0.03 eV, or once they are under 0.35 eV/Å and two steps have gained under 0.03 eV.", "check_against_measurements": {"summary": "This method failed its comparison with measurements on such contacts. Against 47 published barriers of cleanly laid contacts on III–V crystals, nearly all pure metals and two on an antimony-covered face, it was 0.30 eV off (root mean square), and 0.19 eV too low on average. The difference between two contacts on one crystal was 0.22 eV off, which is worse than the 0.17 eV of predicting none, though the difference between two semiconductors under one metal did beat that. These compounds, the ordered alloys and interface energies are unchecked. So these values are this method's, and aren't known to be a real contact's.", "properties": {}}, "notes": ["every interface is clean and at 0 K; the search lets the outer 3 to 4 Å of each crystal mix, which for a reactive metal can take up most or all of the contact, as that may be only 11 Å thick", "the search is short and can miss the lowest arrangement, and the barriers have no image lowering or band bending", "the k-mesh is shifted to leave out the zone's centre, so states at a band's very edge aren't sampled; a negative barrier means that the Fermi level lies in the band, and its size is rough", "VASP supplied the band edges' small steps from the k-mesh to the true extrema, and the spin–orbit shift", "the comparison with measurements above has no II–VI crystal; in a separate one, electron barriers on ZnS, ZnTe and CdTe were nearly 0.4 eV too low"], "caution": "Some of these results are doubtful; see the notes after them.", "electron_barrier_eV": 1.09, "hole_barrier_eV": 2.26, "hse06_band_gap_eV": 3.36, "interface_energy_J_per_m2": 1.84, "interface_energy_with_no_reservoir_J_per_m2": 2.91, "values_are": "means over the cells", "cells_without_a_result": 0, "barrier_standard_error_eV": 0.29, "barrier_standard_error_is": "from these cells' scatter", "chemical_potentials_against_the_elements_eV": {"Zn": -0.98, "S": -0.98, "Ta": -0.88, "B": -0.88}, "cells": [{"contact_face": "(010)", "contact_strains_percent": [0.7, -1.4], "area_angstrom2": 61.6, "formula": "B35S47Ta36Zn42", "electron_barrier_eV": 1.57, "hole_barrier_eV": 1.78, "interface_energy_J_per_m2": 1.92, "rough_electron_barriers_at_the_semiconductors_upper_and_lower_faces_from_the_field_in_its_middle_eV": [1.64, 1.51], "k_mesh": [4, 4, 1], "largest_force_eV_per_angstrom": 0.084, "relaxation_settled": true, "thickest_mixed_layer_angstrom": 0.0, "contact_atoms": 71, "contact_atoms_over_3.6_angstrom_from_the_semiconductors": 42, "structure_from_the_learned_potential": {"lattice_angstrom": [[3.81, 5.388, 0.0], [-7.62, 5.388, 0.0], [-4.418, 1.641, 42.319]], "species": ["Ta", "Ta", "Ta", "Ta", "Ta", "Ta", "B", "B", "B", "B", "B", "B", "B", "B", "B", "B", "B", "B", "Ta", "Ta", "Ta", "Ta", "Ta", "Ta", "S", "S", "S", "S", "Zn", "Zn", "Zn", "Zn", "S", "Zn", "S", "S", "S", "S", "S", "Zn", "Zn", "Zn", "Zn", "Zn", "Zn", "S", "S", "S", "S", "S", "S", "Zn", "Zn", "Zn", "S", "S", "S", "Zn", "Zn", "Zn", "S", "S", "S", "Zn", "Zn", "Zn", "S", "S", "S", "Zn", "Zn", "Zn", "S", "S", "S", "Zn", "Zn", "Zn", "S", "S", "S", "Zn", "Zn", "Zn", "S", "S", "S", "Zn", "Zn", "Zn", "S", "S", "S", "Zn", "Zn", "Zn", "Zn", "Zn", "S", "S", "Zn", "S", "Zn", "S", "S", "Zn", "Zn", "S", "Zn", "S", "S", "S", "S", "Ta", "Ta", "Ta", "Ta", "Ta", "Ta", "B", "B", "B", "B", "B", "B", "B", "B", "B", "B", "B", "Ta", "Ta", "Ta", "Ta", "Ta", "Ta", "Ta", "Ta", "Ta", "Ta", "Ta", "Ta", "B", "B", "B", "B", "B", "B", "B", "B", "B", "B", "B", "B", "Ta", "Ta", "Ta", "Ta", "Ta", "Ta"], "cartesian_positions_angstrom": [[-6.82, 5.762, -18.111], [-4.904, 8.463, -18.109], [0.172, 4.858, -18.097], [-4.274, 3.972, -18.092], [-2.37, 6.666, -18.088], [-1.731, 2.169, -18.086], [-4.58, 6.213, -17.386], [0.478, 2.618, -17.372], [-0.149, 7.11, -17.332], [-2.053, 4.414, -17.322], [2.388, 5.321, -17.307], [-2.679, 8.9, -17.301], [-5.859, 7.106, -16.492], [-3.956, 9.805, -16.419], [-3.305, 5.308, -16.376], [1.12, 6.191, -16.373], [-0.792, 3.526, -16.354], [-1.409, 8.029, -16.342], [1.412, 3.887, -15.568], [-1.111, 5.778, -15.561], [-5.496, 4.952, -15.567], [-2.998, 3.032, -15.549], [-3.684, 7.474, -15.491], [-0.422, 1.349, -15.487], [-3.924, 9.803, -14.425], [-5.907, 7.201, -13.876], [-2.001, 1.892, -13.513], [-2.257, 6.665, -13.478], [-3.666, 4.731, -13.481], [0.452, 5.291, -13.363], [-5.683, 8.116, -11.453], [-2.01, 8.068, -11.426], [-3.826, 9.431, -11.455], [-1.823, 2.849, -11.373], [0.084, 4.161, -11.384], [-3.87, 3.964, -11.333], [-5.748, 6.728, -9.591], [1.963, 6.789, -9.553], [-1.92, 6.706, -9.541], [-3.815, 10.712, -9.56], [-3.846, 5.396, -9.495], [0.047, 5.47, -9.469], [-5.714, 8.072, -7.658], [-1.92, 8.074, -7.632], [-1.887, 2.724, -7.624], [0.022, 4.068, -7.615], [-3.821, 4.035, -7.61], [-3.816, 9.426, -7.612], [-1.907, 6.734, -5.718], [-5.719, 6.741, -5.73], [-1.898, 1.362, -5.724], [-3.816, 5.39, -5.707], [-7.62, 5.388, -5.71], [0.008, 5.4, -5.699], [-3.81, 4.041, -3.81], [-3.81, 9.429, -3.81], [0.0, 4.041, -3.81], [-1.905, 8.082, -3.81], [-5.715, 8.082, -3.81], [-1.905, 2.694, -3.81], [-1.905, 6.735, -1.905], [-5.715, 6.735, -1.905], [-1.905, 1.347, -1.905], [-3.81, 5.388, -1.905], [-3.81, 10.776, -1.905], [0.0, 5.388, -1.905], [-3.81, 4.041, 0.0], [-3.81, 9.429, 0.0], [0.0, 4.041, 0.0], [-1.905, 8.082, 0.0], [-5.715, 8.082, 0.0], [-1.905, 2.694, 0.0], [-1.905, 6.735, 1.905], [-5.715, 6.735, 1.905], [-1.905, 1.347, 1.905], [-3.81, 5.388, 1.905], [-7.62, 5.388, 1.905], [0.0, 5.388, 1.905], [-3.81, 4.041, 3.81], [-3.81, 9.429, 3.81], [0.0, 4.041, 3.81], [-1.905, 8.082, 3.81], [-5.715, 8.082, 3.81], [-1.905, 2.694, 3.81], [-1.906, 6.717, 5.689], [-5.714, 6.749, 5.724], [-1.917, 1.347, 5.725], [-3.82, 5.388, 5.709], [-7.622, 5.402, 5.706], [0.001, 5.364, 5.74], [-3.825, 4.039, 7.604], [-3.795, 9.446, 7.614], [-0.02, 4.025, 7.658], [-1.905, 8.07, 7.572], [-5.714, 8.102, 7.636], [-1.928, 2.669, 7.663], [-3.794, 10.874, 9.462], [-3.836, 5.357, 9.543], [-1.912, 6.668, 9.454], [1.862, 6.69, 9.57], [-0.019, 5.272, 9.66], [-5.688, 6.803, 9.579], [-1.832, 8.32, 10.964], [-3.747, 9.492, 11.35], [-3.788, 4.044, 11.421], [1.848, 2.911, 11.4], [-1.906, 2.682, 11.461], [-0.095, 4.08, 11.62], [-7.151, 5.204, 13.325], [1.655, 6.569, 13.473], [-5.768, 7.173, 13.486], [-2.031, 6.969, 14.28], [-3.914, 4.265, 14.386], [0.25, 7.329, 15.477], [0.846, 2.89, 15.496], [-4.28, 6.57, 15.501], [2.709, 5.635, 15.504], [-2.399, 9.155, 15.558], [-1.651, 4.77, 15.57], [-1.361, 2.491, 16.322], [-4.59, 8.763, 16.33], [0.528, 5.137, 16.333], [-6.49, 6.054, 16.334], [-3.933, 4.254, 16.366], [-2.646, 3.357, 17.268], [-5.214, 5.169, 17.272], [-0.119, 1.573, 17.282], [1.782, 4.258, 17.29], [-3.356, 7.881, 17.315], [-0.694, 6.032, 17.317], [-2.958, 5.63, 17.99], [-1.089, 8.281, 17.992], [1.484, 6.51, 18.048], [-5.531, 7.406, 18.054], [-3.625, 10.108, 18.055], [-0.427, 3.806, 18.065], [-0.754, 6.059, 19.862], [-2.667, 3.371, 19.853], [-3.296, 7.854, 19.864], [-5.192, 5.156, 19.854], [1.786, 4.263, 19.891], [-0.119, 1.568, 19.885], [-2.974, 5.612, 20.605], [-1.076, 8.3, 20.604], [-5.516, 7.403, 20.619], [-3.608, 10.098, 20.621], [-0.44, 3.816, 20.617], [1.466, 6.51, 20.615], [-1.71, 4.712, 21.636], [0.197, 7.407, 21.635], [-4.245, 6.505, 21.637], [-2.341, 9.2, 21.64], [0.835, 2.914, 21.655], [2.739, 5.609, 21.654], [-3.931, 4.263, 22.373], [-2.025, 6.956, 22.386], [-6.466, 6.056, 22.388], [-4.562, 8.75, 22.395], [-1.391, 2.467, 22.377], [0.514, 5.163, 22.391]]}, "structure_relaxed_in_r2scan": {"lattice_angstrom": [[3.81, 5.388, 0.0], [-7.62, 5.388, 0.0], [-4.426, 1.646, 42.345]], "species": ["Ta", "Ta", "Ta", "Ta", "Ta", "Ta", "B", "B", "B", "B", "B", "B", "B", "B", "B", "B", "B", "B", "Ta", "Ta", "Ta", "Ta", "Ta", "Ta", "S", "S", "S", "S", "Zn", "Zn", "Zn", "Zn", "S", "Zn", "S", "S", "S", "S", "S", "Zn", "Zn", "Zn", "Zn", "Zn", "Zn", "S", "S", "S", "S", "S", "S", "Zn", "Zn", "Zn", "S", "S", "S", "Zn", "Zn", "Zn", "S", "S", "S", "Zn", "Zn", "Zn", "S", "S", "S", "Zn", "Zn", "Zn", "S", "S", "S", "Zn", "Zn", "Zn", "S", "S", "S", "Zn", "Zn", "Zn", "S", "S", "S", "Zn", "Zn", "Zn", "S", "S", "S", "Zn", "Zn", "Zn", "Zn", "Zn", "S", "S", "Zn", "S", "Zn", "S", "S", "Zn", "Zn", "S", "Zn", "S", "S", "S", "S", "Ta", "Ta", "Ta", "Ta", "Ta", "Ta", "B", "B", "B", "B", "B", "B", "B", "B", "B", "B", "B", "Ta", "Ta", "Ta", "Ta", "Ta", "Ta", "Ta", "Ta", "Ta", "Ta", "Ta", "Ta", "B", "B", "B", "B", "B", "B", "B", "B", "B", "B", "B", "B", "Ta", "Ta", "Ta", "Ta", "Ta", "Ta"], "cartesian_positions_angstrom": [[-6.807, 5.756, -18.129], [-4.894, 8.477, -18.141], [0.19, 4.868, -18.089], [-4.268, 3.988, -18.085], [-2.357, 6.675, -18.097], [-1.726, 2.169, -18.1], [-4.57, 6.228, -17.381], [0.488, 2.618, -17.378], [-0.134, 7.117, -17.341], [-2.044, 4.423, -17.348], [2.398, 5.329, -17.348], [-2.671, 8.906, -17.341], [-5.851, 7.121, -16.513], [-3.949, 9.805, -16.455], [-3.307, 5.319, -16.37], [1.121, 6.189, -16.378], [-0.772, 3.54, -16.354], [-1.387, 8.047, -16.347], [1.49, 3.887, -15.565], [-1.144, 5.797, -15.554], [-5.563, 4.972, -15.572], [-2.933, 3.035, -15.554], [-3.67, 7.54, -15.492], [-0.424, 1.312, -15.485], [-3.919, 9.818, -14.294], [-5.922, 7.237, -13.872], [-2.014, 1.925, -13.535], [-2.26, 6.675, -13.49], [-3.675, 4.713, -13.524], [0.388, 5.21, -13.381], [-5.705, 8.084, -11.476], [-2.005, 8.053, -11.412], [-3.837, 9.398, -11.426], [-1.86, 2.834, -11.372], [0.061, 4.139, -11.369], [-3.887, 3.983, -11.341], [-5.754, 6.717, -9.582], [1.954, 6.778, -9.545], [-1.92, 6.697, -9.524], [-3.821, 10.711, -9.549], [-3.848, 5.394, -9.493], [0.046, 5.46, -9.461], [-5.719, 8.064, -7.658], [-1.92, 8.073, -7.627], [-1.89, 2.718, -7.622], [0.019, 4.058, -7.608], [-3.822, 4.031, -7.608], [-3.82, 9.418, -7.611], [-1.908, 6.732, -5.716], [-5.72, 6.737, -5.73], [-1.899, 1.358, -5.723], [-3.817, 5.388, -5.709], [-7.622, 5.385, -5.714], [0.007, 5.398, -5.701], [-3.81, 4.041, -3.81], [-3.81, 9.429, -3.81], [0.0, 4.041, -3.81], [-1.905, 8.082, -3.81], [-5.715, 8.082, -3.81], [-1.905, 2.694, -3.81], [-1.905, 6.735, -1.905], [-5.715, 6.735, -1.905], [-1.905, 1.347, -1.905], [-3.81, 5.388, -1.905], [-3.81, 10.776, -1.905], [0.0, 5.388, -1.905], [-3.81, 4.041, 0.0], [-3.81, 9.429, 0.0], [0.0, 4.041, 0.0], [-1.905, 8.082, 0.0], [-5.715, 8.082, 0.0], [-1.905, 2.694, 0.0], [-1.905, 6.735, 1.905], [-5.715, 6.735, 1.905], [-1.905, 1.347, 1.905], [-3.81, 5.388, 1.905], [-7.62, 5.388, 1.905], [0.0, 5.388, 1.905], [-3.81, 4.041, 3.81], [-3.81, 9.429, 3.81], [0.0, 4.041, 3.81], [-1.905, 8.082, 3.81], [-5.715, 8.082, 3.81], [-1.905, 2.694, 3.81], [-1.908, 6.711, 5.689], [-5.714, 6.742, 5.72], [-1.916, 1.342, 5.719], [-3.822, 5.381, 5.714], [-7.623, 5.4, 5.702], [0.0, 5.364, 5.737], [-3.829, 4.03, 7.608], [-3.798, 9.436, 7.598], [-0.019, 4.015, 7.641], [-1.908, 8.061, 7.567], [-5.713, 8.094, 7.625], [-1.93, 2.668, 7.647], [-3.796, 10.865, 9.44], [-3.84, 5.345, 9.549], [-1.921, 6.657, 9.448], [1.86, 6.68, 9.538], [-0.024, 5.272, 9.631], [-5.692, 6.785, 9.56], [-1.84, 8.29, 10.982], [-3.763, 9.474, 11.324], [-3.791, 4.02, 11.425], [1.822, 2.898, 11.368], [-1.904, 2.668, 11.424], [-0.108, 4.081, 11.586], [-7.252, 5.194, 13.303], [1.69, 6.542, 13.46], [-5.785, 7.215, 13.488], [-2.024, 6.974, 14.3], [-3.917, 4.278, 14.365], [0.272, 7.345, 15.501], [0.868, 2.899, 15.466], [-4.309, 6.594, 15.544], [2.709, 5.664, 15.494], [-2.385, 9.184, 15.58], [-1.659, 4.774, 15.614], [-1.348, 2.5, 16.346], [-4.587, 8.788, 16.341], [0.542, 5.148, 16.345], [-6.496, 6.075, 16.361], [-3.943, 4.264, 16.37], [-2.639, 3.361, 17.31], [-5.211, 5.188, 17.317], [-0.112, 1.591, 17.314], [1.788, 4.271, 17.31], [-3.338, 7.886, 17.312], [-0.691, 6.061, 17.314], [-2.951, 5.623, 18.008], [-1.075, 8.313, 18.031], [1.486, 6.515, 18.071], [-5.525, 7.425, 18.071], [-3.623, 10.116, 18.059], [-0.42, 3.832, 18.067], [-0.751, 6.072, 19.883], [-2.663, 3.384, 19.87], [-3.289, 7.865, 19.884], [-5.189, 5.167, 19.881], [1.793, 4.274, 19.907], [-0.114, 1.581, 19.908], [-2.969, 5.627, 20.614], [-1.071, 8.308, 20.618], [-5.51, 7.417, 20.635], [-3.605, 10.111, 20.634], [-0.433, 3.827, 20.629], [1.471, 6.52, 20.625], [-1.703, 4.724, 21.656], [0.203, 7.418, 21.655], [-4.242, 6.522, 21.659], [-2.341, 9.211, 21.663], [0.84, 2.927, 21.673], [2.746, 5.619, 21.674], [-3.926, 4.275, 22.38], [-2.021, 6.968, 22.393], [-6.463, 6.068, 22.403], [-4.56, 8.765, 22.408], [-1.384, 2.479, 22.39], [0.521, 5.17, 22.395]]}}, {"contact_face": "(130)", "contact_strains_percent": [0.6, -1.4], "area_angstrom2": 61.6, "formula": "B36S42Ta36Zn35", "electron_barrier_eV": 0.59, "hole_barrier_eV": 2.77, "interface_energy_J_per_m2": 1.96, "rough_electron_barriers_at_the_semiconductors_upper_and_lower_faces_from_the_field_in_its_middle_eV": [0.37, 0.8], "k_mesh": [4, 4, 1], "largest_force_eV_per_angstrom": 0.03, "relaxation_settled": true, "thickest_mixed_layer_angstrom": 0.0, "contact_atoms": 72, "contact_atoms_over_3.6_angstrom_from_the_semiconductors": 48, "structure_from_the_learned_potential": {"lattice_angstrom": [[3.81, 5.388, 0.0], [-7.62, 5.388, 0.0], [-2.957, 0.607, 39.129]], "species": ["B", "B", "B", "Ta", "Ta", "Ta", "Ta", "Ta", "Ta", "B", "B", "B", "B", "B", "B", "Ta", "Ta", "Ta", "Ta", "Ta", "Ta", "B", "B", "B", "S", "S", "S", "S", "Zn", "S", "S", "S", "Zn", "Zn", "Zn", "Zn", "Zn", "Zn", "S", "S", "S", "S", "S", "S", "Zn", "Zn", "Zn", "S", "S", "S", "Zn", "Zn", "Zn", "S", "S", "S", "Zn", "Zn", "Zn", "S", "S", "S", "Zn", "Zn", "Zn", "S", "S", "S", "Zn", "Zn", "Zn", "S", "S", "S", "Zn", "Zn", "Zn", "S", "S", "S", "Zn", "Zn", "Zn", "S", "S", "S", "Zn", "Zn", "Zn", "Zn", "Zn", "Zn", "S", "S", "S", "Zn", "S", "S", "S", "S", "S", "B", "B", "B", "Ta", "Ta", "Ta", "Ta", "Ta", "Ta", "B", "B", "B", "B", "B", "B", "Ta", "Ta", "Ta", "Ta", "Ta", "Ta", "B", "B", "B", "B", "B", "B", "Ta", "Ta", "Ta", "Ta", "Ta", "Ta", "B", "B", "B", "B", "B", "B", "Ta", "Ta", "Ta", "Ta", "Ta", "Ta", "B", "B", "B"], "cartesian_positions_angstrom": [[-5.04, 8.333, -16.614], [0.044, 4.74, -16.579], [-2.497, 6.533, -16.553], [-6.424, 6.368, -16.413], [-1.344, 2.781, -16.381], [-3.883, 4.575, -16.366], [2.314, 5.259, -16.182], [-2.773, 8.84, -16.131], [-0.234, 7.051, -16.12], [0.915, 3.284, -15.847], [-4.157, 6.877, -15.817], [-1.616, 5.083, -15.785], [-1.047, 8.615, -14.499], [1.536, 6.778, -14.502], [-3.616, 10.395, -14.479], [-4.982, 8.427, -14.215], [0.139, 4.826, -14.115], [-2.455, 6.629, -13.986], [-5.177, 5.491, -13.993], [-0.055, 1.853, -13.993], [-2.598, 3.668, -13.908], [2.386, 5.354, -13.866], [-0.09, 7.236, -13.835], [-2.662, 9.042, -13.801], [-0.57, 6.43, -12.304], [-3.345, 8.326, -12.263], [-0.766, 3.355, -12.252], [-3.603, 5.116, -12.173], [-5.951, 7.157, -11.875], [1.894, 6.784, -9.644], [-5.717, 6.753, -9.614], [-1.88, 6.857, -9.503], [-3.696, 5.53, -9.572], [-0.064, 0.306, -9.101], [-0.007, 5.72, -9.089], [-1.943, 2.68, -7.706], [-1.876, 8.074, -7.594], [-5.705, 8.115, -7.634], [-3.811, 4.082, -7.723], [-0.009, 4.004, -7.603], [-3.795, 9.422, -7.58], [-1.898, 6.733, -5.694], [-5.703, 6.736, -5.752], [-1.917, 1.372, -5.745], [-3.792, 5.366, -5.748], [-7.634, 5.417, -5.674], [0.004, 5.386, -5.692], [-3.81, 4.041, -3.81], [-3.81, 9.429, -3.81], [0.0, 4.041, -3.81], [-1.905, 8.082, -3.81], [-5.715, 8.082, -3.81], [-1.905, 2.694, -3.81], [-1.905, 6.735, -1.905], [-5.715, 6.735, -1.905], [-1.905, 1.347, -1.905], [-3.81, 5.388, -1.905], [-3.81, 10.776, -1.905], [0.0, 5.388, -1.905], [-3.81, 4.041, 0.0], [-3.81, 9.429, 0.0], [0.0, 4.041, 0.0], [-1.905, 8.082, 0.0], [-5.715, 8.082, 0.0], [-1.905, 2.694, 0.0], [-1.905, 6.735, 1.905], [-5.715, 6.735, 1.905], [-1.905, 1.347, 1.905], [-3.81, 5.388, 1.905], [-7.62, 5.388, 1.905], [0.0, 5.388, 1.905], [-3.81, 4.041, 3.81], [-3.81, 9.429, 3.81], [0.0, 4.041, 3.81], [-1.905, 8.082, 3.81], [-5.715, 8.082, 3.81], [-1.905, 2.694, 3.81], [-1.909, 6.747, 5.732], [-5.712, 6.728, 5.704], [-1.91, 1.365, 5.789], [-3.8, 5.377, 5.703], [-7.621, 5.395, 5.682], [-0.014, 5.396, 5.692], [-3.825, 9.411, 7.586], [-3.812, 4.042, 7.657], [0.003, 4.043, 7.64], [-5.722, 8.051, 7.612], [-1.913, 2.736, 7.69], [-1.907, 8.066, 7.665], [0.072, 0.242, 9.166], [-3.809, 5.742, 9.189], [-0.096, 5.678, 9.209], [-5.728, 6.843, 9.547], [-1.919, 6.875, 9.636], [1.91, 6.705, 9.731], [-1.847, 1.62, 12.02], [-7.001, 5.082, 12.37], [-4.324, 3.208, 12.378], [-1.537, 4.539, 12.383], [-4.061, 6.402, 12.396], [0.936, 2.779, 12.41], [1.477, 6.174, 13.912], [-1.102, 7.904, 13.945], [-3.652, 9.698, 13.943], [-4.943, 7.875, 14.081], [0.164, 4.317, 14.087], [-2.386, 6.073, 14.086], [-5.118, 4.922, 14.133], [-0.013, 1.335, 14.242], [-2.583, 3.165, 14.258], [-0.13, 6.563, 14.628], [2.378, 4.784, 14.625], [-2.702, 8.341, 14.644], [-5.918, 6.482, 15.922], [-3.384, 4.693, 15.926], [-0.835, 2.899, 15.931], [-3.497, 9.906, 16.25], [-0.963, 8.115, 16.253], [1.583, 6.319, 16.258], [-3.659, 6.99, 16.502], [1.424, 3.399, 16.506], [-1.117, 5.197, 16.508], [-5.044, 5.032, 16.68], [0.04, 1.443, 16.7], [-2.5, 3.24, 16.704], [-4.497, 8.496, 18.155], [0.585, 4.907, 18.152], [-1.959, 6.704, 18.152], [-5.892, 6.519, 18.38], [-0.811, 2.932, 18.385], [-3.358, 4.729, 18.38], [-2.227, 9.018, 18.683], [2.858, 5.422, 18.677], [0.312, 7.222, 18.675], [-3.625, 7.037, 18.928], [1.458, 3.443, 18.928], [-1.086, 5.242, 18.926], [-6.871, 5.137, 20.324], [-1.789, 1.547, 20.305], [-4.334, 3.347, 20.315], [-4.461, 8.545, 20.569], [0.622, 4.952, 20.558], [-1.928, 6.756, 20.561], [-4.603, 5.657, 20.872], [0.481, 2.057, 20.861], [-2.069, 3.856, 20.847], [-2.189, 9.07, 21.101], [2.894, 5.471, 21.09], [0.351, 7.274, 21.08]]}, "structure_relaxed_in_r2scan": {"lattice_angstrom": [[3.81, 5.388, 0.0], [-7.62, 5.388, 0.0], [-2.972, 0.604, 39.09]], "species": ["B", "B", "B", "Ta", "Ta", "Ta", "Ta", "Ta", "Ta", "B", "B", "B", "B", "B", "B", "Ta", "Ta", "Ta", "Ta", "Ta", "Ta", "B", "B", "B", "S", "S", "S", "S", "Zn", "S", "S", "S", "Zn", "Zn", "Zn", "Zn", "Zn", "Zn", "S", "S", "S", "S", "S", "S", "Zn", "Zn", "Zn", "S", "S", "S", "Zn", "Zn", "Zn", "S", "S", "S", "Zn", "Zn", "Zn", "S", "S", "S", "Zn", "Zn", "Zn", "S", "S", "S", "Zn", "Zn", "Zn", "S", "S", "S", "Zn", "Zn", "Zn", "S", "S", "S", "Zn", "Zn", "Zn", "S", "S", "S", "Zn", "Zn", "Zn", "Zn", "Zn", "Zn", "S", "S", "S", "Zn", "S", "S", "S", "S", "S", "B", "B", "B", "Ta", "Ta", "Ta", "Ta", "Ta", "Ta", "B", "B", "B", "B", "B", "B", "Ta", "Ta", "Ta", "Ta", "Ta", "Ta", "B", "B", "B", "B", "B", "B", "Ta", "Ta", "Ta", "Ta", "Ta", "Ta", "B", "B", "B", "B", "B", "B", "Ta", "Ta", "Ta", "Ta", "Ta", "Ta", "B", "B", "B"], "cartesian_positions_angstrom": [[-5.039, 8.329, -16.606], [0.046, 4.735, -16.557], [-2.494, 6.521, -16.524], [-6.419, 6.364, -16.387], [-1.345, 2.769, -16.356], [-3.884, 4.556, -16.34], [2.316, 5.257, -16.167], [-2.774, 8.832, -16.114], [-0.223, 7.048, -16.127], [0.918, 3.276, -15.832], [-4.153, 6.865, -15.809], [-1.609, 5.072, -15.772], [-1.052, 8.597, -14.493], [1.535, 6.757, -14.51], [-3.612, 10.392, -14.447], [-4.971, 8.414, -14.222], [0.154, 4.814, -14.099], [-2.448, 6.612, -13.986], [-5.178, 5.461, -13.96], [-0.083, 1.843, -13.966], [-2.603, 3.629, -13.83], [2.384, 5.334, -13.855], [-0.11, 7.21, -13.855], [-2.678, 9.014, -13.782], [-0.538, 6.443, -12.297], [-3.363, 8.321, -12.237], [-0.748, 3.337, -12.186], [-3.62, 5.097, -12.114], [-5.957, 7.258, -11.884], [1.882, 6.773, -9.63], [-5.727, 6.758, -9.622], [-1.884, 6.864, -9.475], [-3.7, 5.531, -9.617], [-0.064, 0.289, -9.134], [-0.02, 5.699, -9.114], [-1.953, 2.68, -7.716], [-1.873, 8.091, -7.59], [-5.702, 8.102, -7.661], [-3.809, 4.095, -7.719], [-0.012, 3.996, -7.599], [-3.801, 9.425, -7.576], [-1.896, 6.737, -5.685], [-5.706, 6.74, -5.744], [-1.921, 1.372, -5.732], [-3.793, 5.374, -5.761], [-7.636, 5.421, -5.684], [0.003, 5.385, -5.704], [-3.81, 4.041, -3.81], [-3.81, 9.429, -3.81], [0.0, 4.041, -3.81], [-1.905, 8.082, -3.81], [-5.715, 8.082, -3.81], [-1.905, 2.694, -3.81], [-1.905, 6.735, -1.905], [-5.715, 6.735, -1.905], [-1.905, 1.347, -1.905], [-3.81, 5.388, -1.905], [-3.81, 10.776, -1.905], [0.0, 5.388, -1.905], [-3.81, 4.041, 0.0], [-3.81, 9.429, 0.0], [0.0, 4.041, 0.0], [-1.905, 8.082, 0.0], [-5.715, 8.082, 0.0], [-1.905, 2.694, 0.0], [-1.905, 6.735, 1.905], [-5.715, 6.735, 1.905], [-1.905, 1.347, 1.905], [-3.81, 5.388, 1.905], [-7.62, 5.388, 1.905], [0.0, 5.388, 1.905], [-3.81, 4.041, 3.81], [-3.81, 9.429, 3.81], [0.0, 4.041, 3.81], [-1.905, 8.082, 3.81], [-5.715, 8.082, 3.81], [-1.905, 2.694, 3.81], [-1.908, 6.747, 5.721], [-5.713, 6.724, 5.691], [-1.914, 1.366, 5.783], [-3.8, 5.374, 5.722], [-7.627, 5.395, 5.7], [-0.014, 5.394, 5.707], [-3.827, 9.405, 7.592], [-3.809, 4.043, 7.668], [-0.011, 4.031, 7.635], [-5.728, 8.046, 7.614], [-1.92, 2.713, 7.73], [-1.903, 8.066, 7.668], [0.062, 0.187, 9.243], [-3.812, 5.725, 9.262], [-0.109, 5.628, 9.256], [-5.744, 6.829, 9.524], [-1.914, 6.871, 9.616], [1.896, 6.677, 9.719], [-1.884, 1.611, 12.023], [-7.017, 5.072, 12.341], [-4.318, 3.196, 12.363], [-1.516, 4.564, 12.333], [-4.061, 6.384, 12.34], [0.943, 2.808, 12.364], [1.486, 6.189, 13.895], [-1.079, 7.934, 13.95], [-3.634, 9.731, 13.944], [-4.92, 7.9, 14.014], [0.195, 4.365, 14.039], [-2.368, 6.108, 14.024], [-5.118, 4.929, 14.106], [0.006, 1.344, 14.233], [-2.581, 3.188, 14.258], [-0.116, 6.585, 14.62], [2.395, 4.804, 14.617], [-2.687, 8.361, 14.637], [-5.92, 6.494, 15.894], [-3.376, 4.701, 15.898], [-0.824, 2.914, 15.892], [-3.5, 9.91, 16.245], [-0.96, 8.114, 16.249], [1.586, 6.327, 16.228], [-3.653, 7.002, 16.473], [1.435, 3.41, 16.474], [-1.113, 5.211, 16.478], [-5.041, 5.037, 16.646], [0.044, 1.45, 16.668], [-2.496, 3.25, 16.674], [-4.502, 8.498, 18.132], [0.582, 4.906, 18.128], [-1.962, 6.703, 18.13], [-5.895, 6.519, 18.354], [-0.809, 2.931, 18.361], [-3.359, 4.731, 18.357], [-2.226, 9.026, 18.658], [2.862, 5.432, 18.648], [0.316, 7.232, 18.648], [-3.627, 7.042, 18.891], [1.458, 3.447, 18.89], [-1.085, 5.246, 18.891], [-6.884, 5.124, 20.323], [-1.796, 1.54, 20.286], [-4.347, 3.336, 20.309], [-4.472, 8.532, 20.538], [0.612, 4.938, 20.538], [-1.936, 6.739, 20.536], [-4.612, 5.655, 20.846], [0.477, 2.048, 20.841], [-2.08, 3.851, 20.817], [-2.198, 9.063, 21.082], [2.885, 5.465, 21.069], [0.345, 7.273, 21.056]]}}, {"contact_face": "(110)", "contact_strains_percent": [4.6, 0.5], "area_angstrom2": 61.6, "formula": "B32S48Ta40Zn43", "electron_barrier_eV": 1.12, "hole_barrier_eV": 2.24, "interface_energy_J_per_m2": 1.63, "rough_electron_barriers_at_the_semiconductors_upper_and_lower_faces_from_the_field_in_its_middle_eV": [1.55, 0.7], "k_mesh": [4, 4, 1], "largest_force_eV_per_angstrom": 0.07, "relaxation_settled": true, "thickest_mixed_layer_angstrom": 0.0, "contact_atoms": 72, "contact_atoms_over_3.6_angstrom_from_the_semiconductors": 49, "structure_from_the_learned_potential": {"lattice_angstrom": [[3.81, 5.388, 0.0], [-7.62, 5.388, 0.0], [-2.607, 0.043, 43.699]], "species": ["Ta", "Ta", "Ta", "Ta", "B", "B", "B", "B", "B", "B", "B", "B", "Ta", "Ta", "Ta", "Ta", "Ta", "Ta", "Ta", "Ta", "S", "S", "S", "Zn", "S", "S", "Zn", "Zn", "Zn", "S", "Zn", "S", "S", "Zn", "S", "S", "S", "Zn", "Zn", "Zn", "Zn", "Zn", "Zn", "S", "S", "S", "S", "S", "S", "Zn", "Zn", "Zn", "S", "S", "S", "Zn", "Zn", "Zn", "S", "S", "S", "Zn", "Zn", "Zn", "S", "S", "S", "Zn", "Zn", "Zn", "S", "S", "S", "Zn", "Zn", "Zn", "S", "S", "S", "Zn", "Zn", "Zn", "S", "S", "S", "Zn", "Zn", "Zn", "S", "S", "S", "Zn", "Zn", "Zn", "Zn", "Zn", "S", "S", "Zn", "S", "S", "Zn", "Zn", "Zn", "S", "S", "S", "Zn", "S", "S", "S", "Ta", "Ta", "Ta", "Ta", "Ta", "Ta", "Ta", "Ta", "B", "B", "B", "B", "B", "B", "B", "B", "Ta", "Ta", "Ta", "Ta", "Ta", "Ta", "Ta", "Ta", "B", "B", "B", "B", "B", "B", "B", "B", "Ta", "Ta", "Ta", "Ta", "Ta", "Ta", "Ta", "Ta", "B", "B", "B", "B", "B", "B", "B", "B", "Ta", "Ta", "Ta", "Ta"], "cartesian_positions_angstrom": [[-0.898, 7.889, -18.599], [2.906, 5.191, -18.6], [-2.808, 5.201, -18.59], [1.012, 2.489, -18.579], [1.086, 6.485, -17.724], [-2.732, 9.174, -17.716], [-0.814, 3.78, -17.71], [-4.647, 6.494, -17.71], [-2.864, 7.268, -17.309], [-0.958, 1.858, -17.304], [-4.759, 4.576, -17.304], [0.936, 4.539, -17.292], [-2.813, 3.178, -16.55], [-0.903, 5.875, -16.548], [-4.713, 8.592, -16.544], [-6.627, 5.834, -16.528], [-1.839, 8.548, -15.597], [1.948, 5.884, -15.586], [-3.734, 5.912, -15.576], [0.014, 3.124, -15.56], [-5.676, 7.23, -14.699], [0.044, 7.224, -14.673], [-1.863, 4.535, -14.654], [-3.816, 9.861, -14.062], [-2.863, 7.436, -13.592], [-0.828, 1.619, -13.53], [-4.451, 4.431, -13.455], [0.812, 4.72, -13.432], [-1.792, 2.626, -11.664], [-3.788, 9.581, -11.472], [-2.065, 7.969, -11.435], [-3.827, 3.795, -11.38], [0.044, 4.141, -11.351], [1.98, 3.01, -10.985], [1.934, 6.828, -9.597], [-1.96, 6.672, -9.544], [-5.666, 6.704, -9.506], [-3.808, 5.271, -9.549], [-3.829, 10.846, -9.526], [0.043, 5.502, -9.459], [-1.939, 8.057, -7.632], [-1.883, 2.719, -7.634], [-5.696, 8.092, -7.578], [-3.808, 9.456, -7.646], [0.026, 4.071, -7.624], [-3.831, 4.004, -7.615], [-1.915, 6.727, -5.727], [-5.711, 6.728, -5.713], [-1.896, 1.362, -5.739], [-3.812, 5.374, -5.705], [-7.623, 5.388, -5.7], [0.009, 5.4, -5.69], [-3.81, 4.041, -3.81], [-3.81, 9.429, -3.81], [0.0, 4.041, -3.81], [-1.905, 8.082, -3.81], [-5.715, 8.082, -3.81], [-1.905, 2.694, -3.81], [-1.905, 6.735, -1.905], [-5.715, 6.735, -1.905], [-1.905, 1.347, -1.905], [-3.81, 5.388, -1.905], [-3.81, 10.776, -1.905], [0.0, 5.388, -1.905], [-3.81, 4.041, 0.0], [-3.81, 9.429, 0.0], [0.0, 4.041, 0.0], [-1.905, 8.082, 0.0], [-5.715, 8.082, 0.0], [-1.905, 2.694, 0.0], [-1.905, 6.735, 1.905], [-5.715, 6.735, 1.905], [-1.905, 1.347, 1.905], [-3.81, 5.388, 1.905], [-7.62, 5.388, 1.905], [0.0, 5.388, 1.905], [-3.81, 4.041, 3.81], [-3.81, 9.429, 3.81], [0.0, 4.041, 3.81], [-1.905, 8.082, 3.81], [-5.715, 8.082, 3.81], [-1.905, 2.694, 3.81], [-1.918, 6.749, 5.73], [-5.709, 6.711, 5.701], [-1.903, 1.355, 5.724], [-3.801, 5.368, 5.736], [-7.629, 5.383, 5.72], [-0.004, 5.416, 5.676], [0.005, 4.032, 7.529], [-3.808, 4.029, 7.666], [-3.826, 9.446, 7.661], [-5.717, 8.072, 7.58], [-1.919, 8.085, 7.651], [-1.895, 2.686, 7.649], [0.009, 5.406, 9.394], [-3.838, 10.839, 9.548], [-5.682, 6.681, 9.487], [-1.92, 6.714, 9.551], [-3.797, 5.302, 9.638], [1.878, 6.774, 9.604], [-0.003, 4.043, 11.186], [1.887, 2.916, 11.061], [-1.969, 2.932, 11.392], [-1.781, 8.087, 11.388], [-3.764, 9.396, 11.455], [-3.878, 4.169, 11.65], [-1.942, 6.891, 13.61], [-3.536, 9.994, 13.683], [0.47, 5.139, 13.803], [-1.606, 2.508, 13.784], [-5.428, 7.306, 14.111], [-3.586, 5.923, 15.176], [0.292, 3.215, 15.217], [2.163, 5.942, 15.248], [-1.608, 8.642, 15.245], [-0.687, 5.934, 15.914], [-6.397, 5.891, 16.024], [-2.598, 3.243, 16.019], [-4.455, 8.619, 16.08], [-2.528, 7.218, 16.872], [-0.587, 1.828, 16.914], [-4.403, 4.542, 16.914], [1.314, 4.508, 16.924], [-2.628, 5.293, 17.24], [-0.713, 7.966, 17.269], [1.2, 2.572, 17.296], [3.101, 5.274, 17.307], [-0.676, 3.903, 18.121], [1.227, 6.6, 18.13], [-4.478, 6.597, 18.15], [-2.563, 9.281, 18.168], [2.213, 3.884, 19.05], [-1.597, 6.575, 19.017], [0.309, 1.19, 19.046], [-3.5, 3.888, 19.038], [-3.446, 7.88, 19.929], [0.355, 5.194, 19.916], [-5.353, 5.194, 19.932], [-1.546, 2.499, 19.918], [-1.667, 8.644, 20.311], [2.131, 5.96, 20.301], [-3.575, 5.956, 20.305], [0.224, 3.266, 20.297], [0.284, 7.268, 21.181], [-3.523, 9.96, 21.187], [-1.622, 4.574, 21.181], [-5.43, 7.267, 21.186], [1.26, 4.557, 22.07], [-2.545, 7.25, 22.073], [-0.644, 1.863, 22.07], [-4.45, 4.557, 22.074], [-4.401, 8.56, 22.944], [-0.593, 5.866, 22.94], [-6.306, 5.865, 22.948], [-2.494, 3.17, 22.946], [-2.621, 9.324, 23.329], [1.188, 6.629, 23.327], [-4.526, 6.63, 23.327], [-0.722, 3.931, 23.327], [-0.658, 7.938, 24.216], [3.149, 5.242, 24.22], [-2.564, 5.239, 24.222], [1.244, 2.55, 24.215]]}, "structure_relaxed_in_r2scan": {"lattice_angstrom": [[3.81, 5.388, 0.0], [-7.62, 5.388, 0.0], [-2.591, 0.037, 43.682]], "species": ["Ta", "Ta", "Ta", "Ta", "B", "B", "B", "B", "B", "B", "B", "B", "Ta", "Ta", "Ta", "Ta", "Ta", "Ta", "Ta", "Ta", "S", "S", "S", "Zn", "S", "S", "Zn", "Zn", "Zn", "S", "Zn", "S", "S", "Zn", "S", "S", "S", "Zn", "Zn", "Zn", "Zn", "Zn", "Zn", "S", "S", "S", "S", "S", "S", "Zn", "Zn", "Zn", "S", "S", "S", "Zn", "Zn", "Zn", "S", "S", "S", "Zn", "Zn", "Zn", "S", "S", "S", "Zn", "Zn", "Zn", "S", "S", "S", "Zn", "Zn", "Zn", "S", "S", "S", "Zn", "Zn", "Zn", "S", "S", "S", "Zn", "Zn", "Zn", "S", "S", "S", "Zn", "Zn", "Zn", "Zn", "Zn", "S", "S", "Zn", "S", "S", "Zn", "Zn", "Zn", "S", "S", "S", "Zn", "S", "S", "S", "Ta", "Ta", "Ta", "Ta", "Ta", "Ta", "Ta", "Ta", "B", "B", "B", "B", "B", "B", "B", "B", "Ta", "Ta", "Ta", "Ta", "Ta", "Ta", "Ta", "Ta", "B", "B", "B", "B", "B", "B", "B", "B", "Ta", "Ta", "Ta", "Ta", "Ta", "Ta", "Ta", "Ta", "B", "B", "B", "B", "B", "B", "B", "B", "Ta", "Ta", "Ta", "Ta"], "cartesian_positions_angstrom": [[-0.902, 7.877, -18.599], [2.906, 5.193, -18.584], [-2.81, 5.191, -18.592], [1.012, 2.487, -18.571], [1.085, 6.474, -17.736], [-2.716, 9.169, -17.718], [-0.813, 3.78, -17.717], [-4.644, 6.488, -17.723], [-2.862, 7.252, -17.31], [-0.97, 1.882, -17.308], [-4.762, 4.553, -17.302], [0.93, 4.556, -17.298], [-2.813, 3.171, -16.543], [-0.896, 5.866, -16.55], [-4.707, 8.592, -16.542], [-6.621, 5.814, -16.525], [-1.848, 8.511, -15.603], [1.949, 5.906, -15.596], [-3.757, 5.919, -15.572], [0.025, 3.115, -15.562], [-5.675, 7.225, -14.718], [0.049, 7.21, -14.668], [-1.86, 4.526, -14.686], [-3.792, 9.868, -14.042], [-2.89, 7.467, -13.578], [-0.816, 1.572, -13.508], [-4.461, 4.452, -13.465], [0.821, 4.707, -13.453], [-1.783, 2.612, -11.667], [-3.792, 9.572, -11.439], [-2.064, 7.958, -11.44], [-3.829, 3.79, -11.385], [0.041, 4.148, -11.359], [1.972, 3.013, -10.974], [1.935, 6.826, -9.58], [-1.962, 6.671, -9.529], [-5.669, 6.7, -9.497], [-3.809, 5.263, -9.565], [-3.831, 10.844, -9.523], [0.039, 5.497, -9.468], [-1.939, 8.06, -7.634], [-1.885, 2.725, -7.637], [-5.694, 8.088, -7.581], [-3.808, 9.453, -7.633], [0.029, 4.067, -7.62], [-3.832, 4.007, -7.613], [-1.913, 6.727, -5.722], [-5.712, 6.728, -5.709], [-1.897, 1.363, -5.734], [-3.811, 5.373, -5.714], [-7.625, 5.388, -5.706], [0.009, 5.399, -5.699], [-3.81, 4.041, -3.81], [-3.81, 9.429, -3.81], [0.0, 4.041, -3.81], [-1.905, 8.082, -3.81], [-5.715, 8.082, -3.81], [-1.905, 2.694, -3.81], [-1.905, 6.735, -1.905], [-5.715, 6.735, -1.905], [-1.905, 1.347, -1.905], [-3.81, 5.388, -1.905], [-3.81, 10.776, -1.905], [0.0, 5.388, -1.905], [-3.81, 4.041, 0.0], [-3.81, 9.429, 0.0], [0.0, 4.041, 0.0], [-1.905, 8.082, 0.0], [-5.715, 8.082, 0.0], [-1.905, 2.694, 0.0], [-1.905, 6.735, 1.905], [-5.715, 6.735, 1.905], [-1.905, 1.347, 1.905], [-3.81, 5.388, 1.905], [-7.62, 5.388, 1.905], [0.0, 5.388, 1.905], [-3.81, 4.041, 3.81], [-3.81, 9.429, 3.81], [0.0, 4.041, 3.81], [-1.905, 8.082, 3.81], [-5.715, 8.082, 3.81], [-1.905, 2.694, 3.81], [-1.918, 6.751, 5.725], [-5.71, 6.718, 5.703], [-1.903, 1.352, 5.716], [-3.803, 5.37, 5.745], [-7.628, 5.38, 5.738], [-0.006, 5.415, 5.685], [0.003, 4.03, 7.524], [-3.806, 4.023, 7.646], [-3.828, 9.446, 7.668], [-5.72, 8.072, 7.602], [-1.922, 8.088, 7.656], [-1.894, 2.683, 7.654], [0.003, 5.407, 9.402], [-3.836, 10.836, 9.581], [-5.68, 6.677, 9.495], [-1.926, 6.715, 9.542], [-3.796, 5.292, 9.629], [1.876, 6.761, 9.587], [-0.01, 4.003, 11.152], [1.897, 2.897, 11.111], [-1.978, 2.916, 11.398], [-1.802, 8.089, 11.397], [-3.773, 9.413, 11.499], [-3.88, 4.156, 11.616], [-1.943, 6.884, 13.627], [-3.499, 9.99, 13.73], [0.447, 5.158, 13.807], [-1.623, 2.529, 13.784], [-5.431, 7.33, 14.11], [-3.604, 5.932, 15.173], [0.296, 3.216, 15.208], [2.15, 5.962, 15.24], [-1.609, 8.638, 15.255], [-0.718, 5.943, 15.927], [-6.39, 5.892, 16.015], [-2.586, 3.241, 16.049], [-4.458, 8.622, 16.086], [-2.523, 7.22, 16.883], [-0.59, 1.828, 16.907], [-4.387, 4.534, 16.921], [1.314, 4.516, 16.921], [-2.646, 5.291, 17.242], [-0.712, 7.979, 17.275], [1.191, 2.584, 17.294], [3.09, 5.279, 17.294], [-0.667, 3.902, 18.133], [1.234, 6.599, 18.14], [-4.477, 6.594, 18.146], [-2.56, 9.283, 18.165], [2.207, 3.892, 19.043], [-1.595, 6.577, 19.011], [0.308, 1.192, 19.035], [-3.502, 3.892, 19.031], [-3.439, 7.877, 19.915], [0.363, 5.193, 19.915], [-5.346, 5.19, 19.92], [-1.537, 2.494, 19.912], [-1.66, 8.644, 20.306], [2.135, 5.961, 20.297], [-3.573, 5.958, 20.301], [0.23, 3.264, 20.296], [0.29, 7.26, 21.174], [-3.511, 9.954, 21.169], [-1.609, 4.565, 21.17], [-5.42, 7.261, 21.175], [1.266, 4.554, 22.066], [-2.54, 7.248, 22.064], [-0.638, 1.862, 22.066], [-4.446, 4.553, 22.065], [-4.393, 8.555, 22.927], [-0.586, 5.865, 22.928], [-6.294, 5.86, 22.928], [-2.484, 3.162, 22.936], [-2.609, 9.318, 23.32], [1.194, 6.626, 23.321], [-4.516, 6.623, 23.318], [-0.707, 3.93, 23.323], [-0.645, 7.926, 24.201], [3.169, 5.232, 24.196], [-2.55, 5.229, 24.192], [1.265, 2.534, 24.199]]}}], "notes_on_the_results": {"notes": ["in cells 1, 2 and 3 the two interfaces together are rich in the semiconductor's anions, as the search could choose among a face's endings and add atoms; a real contact with fewer to draw on could have another barrier", "the search could add or remove atoms at the chemical potentials given, as if from a reservoir, and the interface energy includes what that gained; had the two crystals been their only source, with pure elements left over, the same cells would give 2.91 J/m², or less if those elements reacted in turn", "the calculated gap is 0.2 to 0.4 eV narrower than the measured one"]}, "run_times": ["structure search with the learned potential PET-MAD, 8 runs (95 to 216 atoms): 396 to 964 s each on 16 vCPUs (AMD EPYC, Intel Xeon).", "r²SCAN relaxation in our DFT code, 3 runs (149 to 163 atoms): 134 to 211 s each on 16 vCPUs (AMD EPYC, Intel Xeon).", "r²SCAN single point in our DFT code (160 atoms): 982 s on 16 vCPUs (AMD EPYC).", "r²SCAN single point in our DFT code, 2 runs (149 to 163 atoms): 210 to 334 s each on 16 vCPUs (AMD EPYC)."]}